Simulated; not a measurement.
{"formula": "Sr2Bi2Ti2OF2", "space_group": "I4/mmm", "property": "phonon spectrum", "method": {"name": "harmonic phonons by finite displacements in r²SCAN", "program": "The DFT code for the forces and phonopy 4.13 for the interpolation, with our own scripts for the force constants and sums", "known_error": "In our tests on crystals that r²SCAN makes magnetic metals, the highest optical frequency at Γ, without any longitudinal shift, was typically 4% from the measured one and at worst 19% (12 crystals), but it gave a stable ferromagnet (hcp Co) a large imaginary mode in two programs."}, "notes": ["The force constants are from frozen waves at 6 distinct wavevectors, on a superlattice that is at least 8 Å across. One 10.5 Å across wasn't run, since it might have passed our limits on one calculation's memory, time or number of runs.", "Its magnetic state has less symmetry than its space group, as has any distortion that comes with it, which can split modes, and where it makes two kinds of one named point, the softer is listed.", "The electrons are smeared by 0.15 eV, which weakens any anomaly that comes from the Fermi surface.", "On a superlattice under 10 Å across the displacements may be off by 5% or more, since it has few of the long waves on which they rest.", "The sums over the modes are given whether or not the crystal survives to each temperature, and leave out anharmonicity, thermal expansion, the electrons' part and the spins' part.", "The k-points can move a metal's low modes far: in our tests a denser mesh raised one by half in one metal, and made a large imaginary one real in another.", "The spectrum is that of this magnetic state, and weak moments that the real metal lacks could hide an instability.", "An instability that the Fermi surface causes between the calculated wavevectors could be missed, as could a weak one to a uniform strain.", "The Debye temperature is that of a Debye spectrum with the same mean frequency, and can lie far from the usual one, which rests on the sound waves.", "The dispersion's lines are in the reciprocal axes of the conventional cell, and run from Γ up to the wave that doubles the primitive cell. A point with * is interpolated, which is least sure for the lowest branches, and can make a real mode imaginary. On a superlattice under 10 Å across, a low mode with * can be off by half or more, as one was in our test of HfVGe. The moments make some equivalent directions unlike. Each line is only one of those, and its indices don't say which.", "Wavevectors q are in the reciprocal axes of the conventional cell.", "The vibrations are calculated without spin–orbit coupling, which can shift them with such heavy atoms.", "The remaining notes are on the crystal's structure and ground state.", "Without a U, r²SCAN can turn an insulating oxide or halide with moments into a metal.", "r²SCAN can give a metal moments that are too large, or that the real one lacks, and can choose the wrong order."], "caution": "Some of these results are doubtful; see the notes after them.", "values": {"has_imaginary_modes": false, "highest_frequency_cm-1": 506, "optical_frequencies_at_gamma_cm-1": [72, 72, 76, 76, 78, 110, 120, 120, 123, 129, 167, 201, 213, 222, 224, 233, 238, 253, 265, 287, 291, 321, 422, 464], "frequencies_at_zone_boundary_cm-1": {"q = (0, 0, 1)": [34, 34, 43, 46, 46, 59, 92, 92, 113, 113, 117, 127, 131, 165, 202, 213, 222, 224, 233, 238, 253, 281, 287, 291, 319, 422, 464], "q = (1/2, 0, 1/2)": [50, 70, 71, 82, 83, 86, 97, 97, 100, 107, 147, 166, 166, 187, 200, 209, 213, 235, 236, 256, 256, 271, 274, 282, 282, 403, 506], "q = (1/2, 1/2, 0)": [74, 77, 81, 85, 88, 99, 103, 105, 120, 120, 122, 142, 171, 172, 187, 194, 203, 203, 233, 233, 277, 292, 314, 315, 361, 460, 497]}, "dispersion_cm-1": {"(ζ, 0, 0)": {"ζ = 0": [0, 0, 0, 72, 73, 76, 76, 78, 110, 120, 120, 123, 129, 167, 201, 213, 222, 224, 233, 238, 253, 265, 287, 291, 321, 422, 464], "ζ = 1/2*": [51, 70, 71, 81, 82, 95, 97, 97, 98, 107, 141, 163, 164, 182, 183, 222, 232, 234, 238, 262, 262, 269, 273, 278, 279, 447, 472], "ζ = 1": [34, 34, 43, 46, 46, 59, 92, 92, 113, 113, 117, 127, 131, 165, 202, 213, 222, 224, 233, 238, 253, 281, 287, 291, 319, 422, 464]}, "(ζ, ζ, 0)": {"ζ = 0": [0, 0, 0, 72, 73, 76, 76, 78, 110, 120, 120, 123, 129, 167, 201, 213, 222, 224, 233, 238, 253, 265, 287, 291, 321, 422, 464], "ζ = 1/4*": [50, 57, 66, 76, 78, 90, 93, 95, 117, 131, 135, 149, 154, 185, 194, 204, 213, 236, 240, 248, 253, 277, 287, 288, 303, 440, 479], "ζ = 1/2": [74, 77, 81, 85, 88, 99, 103, 105, 120, 120, 122, 142, 171, 172, 187, 194, 203, 203, 233, 233, 277, 292, 314, 315, 361, 460, 497]}, "(0, 0, ζ)": {"ζ = 0": [0, 0, 0, 72, 73, 76, 76, 78, 110, 120, 120, 123, 129, 167, 201, 213, 222, 224, 233, 238, 253, 265, 287, 291, 321, 422, 464], "ζ = 1/2*": [20, 20, 26, 59, 59, 70, 86, 87, 113, 116, 118, 126, 130, 166, 201, 213, 222, 224, 233, 238, 253, 273, 287, 291, 320, 422, 464], "ζ = 1": [34, 34, 43, 46, 46, 59, 92, 92, 113, 113, 117, 127, 131, 165, 202, 213, 222, 224, 233, 238, 253, 281, 287, 291, 319, 422, 464]}}, "density_of_states": {"bin_width_cm-1": 40, "percent_of_modes": [1, 15, 19, 11, 10, 14, 13, 9, 1, 0, 2, 4, 2]}, "mean_frequency_cm-1": 190, "mean_frequency_by_element_cm-1": {"Sr": 125, "Bi": 86, "Ti": 206, "O": 386, "F": 246}, "debye_temperature_of_the_mean_frequency_K": 365, "widest_gap_cm-1": 42, "branch_groups": [{"branches": 25, "range_cm-1": [0, 361], "kinetic_energy_percent": {"Bi": 24, "F": 24, "Sr": 24, "Ti": 23}}, {"branches": 2, "range_cm-1": [403, 506], "kinetic_energy_percent": {"O": 93}}], "zero_point_energy_meV_per_atom": 35.3, "vibrational_free_energy_meV_per_atom": {"50 K": 35, "100 K": 31, "200 K": 12, "298 K": -17, "600 K": -148, "1000 K": -380}, "vibrational_entropy_J_per_K_mol_atoms": {"50 K": 3.9, "100 K": 11.4, "200 K": 23.8, "298 K": 32.6, "600 K": 49.2, "1000 K": 61.8}, "isochoric_heat_capacity_J_per_K_mol_atoms": {"50 K": 7.2, "100 K": 14.6, "200 K": 20.9, "298 K": 22.9, "600 K": 24.4, "1000 K": 24.7}, "isochoric_specific_heat_at_298_K_J_per_g_K": 0.277, "mean_on_site_force_constant_N_per_m": {"Sr": 92, "Bi": 106, "Ti": 135, "O": 150, "F": 70}, "rms_displacement_along_one_axis_at_298_K_Å": {"Sr": 0.098, "Bi": 0.085, "Ti": 0.085, "O": 0.086, "F": 0.104}, "rms_displacement_along_one_axis_at_0_K_Å": {"Sr": 0.043, "Bi": 0.033, "Ti": 0.045, "O": 0.056, "F": 0.063}, "rms_displacement_by_axis_at_298_K_Å": {"Sr": {"c": 0.111, "perpendicular to c": 0.09}, "Bi": {"c": 0.078, "perpendicular to c": 0.088}, "Ti": {"c": 0.091, "perpendicular to c": 0.083}, "O": {"c": 0.105, "perpendicular to c": 0.074}, "F": {"c": 0.114, "perpendicular to c": 0.099}}}, "structure": {"cell": {"a": 4.135, "c": 21.483}, "sites": [["Sr", "4e", 0, 0, 0.1856], ["Bi", "4e", 0, 0, 0.4022], ["Ti", "4c", 0, 0.5, 0], ["O", "2a", 0, 0, 0], ["F", "4d", 0, 0.5, 0.25]], "relaxed_in": "r²SCAN", "starting_structure": "a calculated one from the Materials Project"}, "ground_state": {"method": "r²SCAN", "program": "dft", "energy_above_hull_meV_per_atom": 0, "magnetic_order": "antiferromagnetic"}, "notes_on_the_results": {"notes": ["The zone's boundary is listed only where a wave doubles the cell. The softest mode there has 73% of its kinetic energy on Bi and 21% on Ti, and moves the atoms mostly perpendicular to c.", "It's calculated as a metal, without LO–TO splitting, so if the real crystal has a gap, the top of each band of modes may be too low.", "The forces are those of its calculated antiferromagnetic order at 0 K.", "The remaining notes are on the crystal's structure and ground state.", "In its magnetic order, a distortion strains the crystal by up to 0.8% and shifts atoms by up to 0.06 Å, which is averaged out in the structure that is given.", "Spin–orbit coupling takes the ground state's density of states at the Fermi level from 0.06 to 0.01 per eV per atom."]}, "run_times": {"this_property": ["r²SCAN single point, 145 runs (spin-polarised): from 60 s (18 atoms, 240 k-points) to 7.7 min (36 atoms, 120 k-points) on 16 vCPUs, summing to 9.7 h.", "phonopy, phonon spectrum and thermal properties from given force constants (9 atoms): 2 s on 4 vCPUs (AMD EPYC).", "phonopy, phonon density of states from given force constants (9 atoms): 2 s on 4 vCPUs (AMD EPYC).", "phonopy, phonon dispersion from given force constants (9 atoms): 2 s on 4 vCPUs (AMD EPYC).", "Together these used 155 vCPU-hours."]}}